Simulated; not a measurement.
{"material": "Au₃Zn on InGaAs₂(001)", "family": "metallic compounds on III–V and II–VI semiconductors", "design": {"semiconductor": "InGaAs2", "face": "(001)", "contact": "Au3Zn"}, "name": "Au₃Zn on InGaAs₂(001)", "semiconductor": "InGaAs2", "semiconductor_face": "(001)", "contact": "Au3Zn", "contact_structure": "relaxed from COD 1510522", "contact_space_group": "Cmce", "spin": "none, so any magnetic order is left out", "terminating_element": null, "segregated_element": null, "method": "Periodic cells of alternating semiconductor and contact, each with two interfaces and its own orientation of the contact, which takes the strain. The learned potential PET-MAD chose each cell's endings and arrangement. Our DFT code then relaxed all but the semiconductor's middle in r²SCAN (PAW, 480 eV). A barrier joins r²SCAN's Fermi level to the bulk's HSE06 band edges through the electrostatic potential in that middle, with spin–orbit coupling in the valence edge. It and the interface energy are means of the cell's two interfaces. The interface energy is against the bulk semiconductor and the strained contact, whose strain energy is the learned potential's, at the chemical potentials given, and against the pure element for any added atoms. A relaxation has settled once its forces are under 0.12 eV/Å and the next step promises under 0.03 eV, or once they are under 0.35 eV/Å and two steps have gained under 0.03 eV.", "check_against_measurements": {"summary": "This method failed its comparison with measurements on such contacts. Against 47 published barriers of cleanly laid contacts on III–V crystals, nearly all pure metals and two on an antimony-covered face, it was 0.30 eV off (root mean square), and 0.19 eV too low on average. The difference between two contacts on one crystal was 0.22 eV off, which is worse than the 0.17 eV of predicting none, though the difference between two semiconductors under one metal did beat that. These compounds, the ordered alloys and interface energies are unchecked. So these values are this method's, and aren't known to be a real contact's.", "properties": {}}, "notes": ["arsenic's chemical potential is against its layers as r²SCAN relaxed them, which lie much further apart than in grey arsenic", "every interface is clean and at 0 K; the search lets the outer 3 to 4 Å of each crystal mix, which for a reactive metal can take up most or all of the contact, as that may be only 11 Å thick", "the search is short and can miss the lowest arrangement, and the barriers have no image lowering or band bending", "the k-mesh is shifted to leave out the zone's centre, so states at a band's very edge aren't sampled; a negative barrier means that the Fermi level lies in the band, and its size is rough", "VASP supplied the band edges' small steps from the k-mesh to the true extrema, and the spin–orbit shift", "InGaAs₂ is an ordered crystal, which stands for the alloy with equal parts"], "caution": "Some of these results are doubtful; see the notes after them.", "electron_barrier_eV": 0.19, "hole_barrier_eV": 0.33, "hse06_band_gap_eV": 0.52, "interface_energy_J_per_m2": 0.6, "values_are": "means over the cells", "cells_without_a_result": 0, "barrier_standard_error_eV": 0.08, "barrier_standard_error_is": "from the 0.14 eV by which such a contact's cells usually scatter", "chemical_potentials_against_the_elements_eV": {"In": -0.53, "Ga": -0.53, "As": -0.26, "Au": -0.1, "Zn": -0.31}, "cells": [{"contact_face": "(100)", "contact_strains_percent": [4.0, 3.6], "area_angstrom2": 69.0, "formula": "As40Au61Ga20In24Zn20", "electron_barrier_eV": 0.16, "hole_barrier_eV": 0.36, "interface_energy_J_per_m2": 0.55, "rough_electron_barriers_at_the_semiconductors_upper_and_lower_faces_from_the_field_in_its_middle_eV": [0.24, 0.09], "k_mesh": [4, 4, 1], "largest_force_eV_per_angstrom": 0.075, "relaxation_settled": true, "thickest_mixed_layer_angstrom": 0.0, "contact_atoms": 81, "contact_atoms_over_3.6_angstrom_from_the_semiconductors": 63, "structure_from_the_learned_potential": {"lattice_angstrom": [[8.308, 0.0, 0.0], [0.0, 8.308, 0.0], [2.078, 4.112, 51.779]], "species": ["Au", "Au", "Au", "Au", "Zn", "Zn", "Zn", "Zn", "Au", "Au", "Au", "Au", "Au", "Au", "Au", "Au", "In", "In", "In", "In", "As", "As", "As", "As", "Ga", "Ga", "Ga", "Ga", "As", "As", "As", "As", "In", "In", "In", "In", "As", "As", "As", "As", "Ga", "Ga", "Ga", "Ga", "As", "As", "As", "As", "In", "In", "In", "In", "As", "As", "As", "As", "Ga", "Ga", "Ga", "Ga", "As", "As", "As", "As", "In", "In", "In", "In", "As", "As", "As", "As", "Ga", "Ga", "Ga", "Ga", "As", "As", "As", "As", "In", "In", "In", "In", "As", "As", "As", "As", "Ga", "Ga", "Ga", "Ga", "As", "As", "As", "As", "In", "In", "In", "In", "Au", "Au", "Au", "Au", "Au", "Au", "Zn", "Zn", "Zn", "Zn", "Au", "Au", "Au", "Au", "Au", "Au", "Au", "Zn", "Zn", "Zn", "Zn", "Au", "Au", "Au", "Au", "Au", "Au", "Au", "Au", "Au", "Au", "Au", "Au", "Au", "Au", "Au", "Au", "Zn", "Zn", "Zn", "Zn", "Au", "Au", "Au", "Au", "Au", "Au", "Au", "Au", "Zn", "Zn", "Zn", "Zn", "Au", "Au", "Au", "Au", "Au", "Au", "Au", "Au", "Au", "Au", "Au", "Au"], "cartesian_positions_angstrom": [[2.066, 2.082, -18.941], [2.066, 6.238, -18.941], [6.219, 2.084, -18.941], [6.22, 6.236, -18.941], [8.291, 0.014, -18.662], [4.146, 0.017, -18.65], [4.149, 4.167, -18.662], [-0.007, 4.173, -18.65], [-0.008, 2.086, -16.975], [4.146, 6.239, -16.975], [4.146, 2.102, -16.971], [-0.008, 6.258, -16.972], [2.076, 0.016, -16.752], [6.232, 4.17, -16.75], [2.06, 4.17, -16.75], [6.212, 0.016, -16.748], [2.076, 2.096, -14.895], [6.231, 6.25, -14.894], [2.078, 6.251, -14.895], [6.232, 2.097, -14.894], [0.001, 6.238, -13.242], [4.155, 2.085, -13.243], [4.155, 6.238, -13.242], [0.001, 2.084, -13.242], [0.004, 4.161, -11.858], [4.159, 0.007, -11.858], [0.004, 8.315, -11.857], [4.158, 4.161, -11.858], [2.081, 4.159, -10.496], [2.082, 0.004, -10.496], [6.235, 0.004, -10.495], [6.235, 4.159, -10.495], [2.076, 6.236, -8.889], [2.076, 2.082, -8.89], [6.231, 6.236, -8.889], [6.231, 2.082, -8.889], [0.0, 6.232, -7.29], [8.308, 2.078, -7.29], [4.154, 6.232, -7.291], [4.154, 2.078, -7.291], [0.0, 0.0, -5.92], [8.308, 4.154, -5.92], [4.154, 0.0, -5.92], [4.154, 4.154, -5.92], [6.231, 8.308, -4.557], [6.231, 4.154, -4.557], [2.077, 0.0, -4.557], [2.077, 4.154, -4.557], [6.231, 6.231, -2.96], [6.231, 2.077, -2.96], [2.077, 6.231, -2.96], [2.077, 2.077, -2.96], [0.0, 6.231, -1.363], [8.308, 2.077, -1.363], [4.154, 6.231, -1.363], [4.154, 2.077, -1.363], [0.0, 0.0, 0.0], [8.308, 4.154, 0.0], [4.154, 0.0, 0.0], [4.154, 4.154, 0.0], [6.231, 8.308, 1.363], [6.231, 4.154, 1.363], [2.077, 0.0, 1.363], [2.077, 4.154, 1.363], [6.231, 6.231, 2.96], [6.231, 2.077, 2.96], [2.077, 6.231, 2.96], [2.077, 2.077, 2.96], [0.0, 6.231, 4.557], [8.308, 2.077, 4.557], [4.154, 6.231, 4.557], [4.154, 2.077, 4.557], [0.0, 0.0, 5.92], [8.308, 4.154, 5.92], [4.154, 0.0, 5.92], [4.154, 4.154, 5.92], [6.231, 8.303, 7.293], [6.231, 4.148, 7.286], [2.077, -0.002, 7.294], [2.077, 4.148, 7.287], [6.228, 6.22, 8.887], [2.074, 6.223, 8.885], [6.229, 2.077, 8.889], [2.074, 2.078, 8.894], [4.151, 6.215, 10.489], [8.306, 6.214, 10.49], [8.303, 2.079, 10.496], [4.156, 2.078, 10.496], [0.008, 8.297, 11.83], [4.151, 8.297, 11.83], [0.005, 4.149, 11.878], [4.146, 4.15, 11.878], [2.081, 8.286, 13.208], [6.233, 8.266, 13.218], [6.229, 4.178, 13.258], [2.076, 4.125, 13.262], [6.217, 2.058, 14.816], [2.069, 6.227, 14.887], [2.066, 2.02, 14.898], [6.222, 6.233, 14.948], [4.192, 8.184, 16.001], [8.268, 8.175, 16.006], [0.002, 5.53, 16.674], [4.134, 5.541, 16.68], [8.254, 2.532, 16.696], [4.187, 2.54, 16.698], [2.07, 4.035, 17.4], [6.226, 4.02, 17.499], [2.076, 8.305, 17.488], [6.228, 0.837, 17.61], [6.238, 6.296, 18.91], [2.084, 6.197, 19.031], [2.06, 2.02, 19.136], [4.215, 8.329, 19.044], [8.246, 8.333, 19.046], [8.278, 4.091, 19.177], [4.181, 4.075, 19.175], [4.23, 6.214, 20.769], [8.14, 2.037, 20.81], [8.26, 6.233, 20.784], [4.243, 2.021, 20.815], [6.229, 8.37, 21.049], [2.071, 4.122, 21.142], [6.227, 4.048, 21.103], [2.072, 8.229, 21.097], [6.8, 6.206, 22.993], [2.635, 2.014, 22.986], [4.16, 4.695, 22.976], [8.307, 0.52, 22.994], [5.668, 2.024, 23.042], [1.487, 6.194, 22.998], [8.306, 3.557, 23.016], [4.169, 7.696, 22.965], [6.212, 4.118, 24.894], [2.078, 8.26, 24.885], [2.084, 4.113, 24.878], [6.218, 8.26, 24.905], [4.134, 2.043, 25.198], [8.303, 6.188, 25.198], [4.142, 6.198, 25.179], [8.299, 2.032, 25.191], [2.066, 2.039, 26.961], [6.223, 6.19, 26.963], [6.224, 2.041, 26.974], [2.071, 6.193, 26.967], [4.142, 8.271, 26.969], [-0.006, 4.114, 26.962], [4.144, 4.12, 26.967], [8.304, 8.27, 26.968], [2.068, 4.118, 28.74], [6.223, 8.271, 28.738], [6.224, 4.122, 28.747], [2.069, 8.275, 28.748], [4.147, 6.195, 29.04], [8.302, 2.041, 29.04], [4.14, 2.041, 29.039], [8.296, 6.193, 29.039], [4.715, 4.117, 30.939], [0.561, 8.271, 30.939], [2.067, 2.609, 30.93], [6.221, 6.764, 30.928], [3.58, 8.271, 30.94], [7.734, 4.116, 30.94], [6.22, 1.476, 30.924], [2.067, 5.632, 30.925]]}, "structure_relaxed_in_r2scan": {"lattice_angstrom": [[8.308, 0.0, 0.0], [0.0, 8.308, 0.0], [2.075, 4.116, 51.736]], "species": ["Au", "Au", "Au", "Au", "Zn", "Zn", "Zn", "Zn", "Au", "Au", "Au", "Au", "Au", "Au", "Au", "Au", "In", "In", "In", "In", "As", "As", "As", "As", "Ga", "Ga", "Ga", "Ga", "As", "As", "As", "As", "In", "In", "In", "In", "As", "As", "As", "As", "Ga", "Ga", "Ga", "Ga", "As", "As", "As", "As", "In", "In", "In", "In", "As", "As", "As", "As", "Ga", "Ga", "Ga", "Ga", "As", "As", "As", "As", "In", "In", "In", "In", "As", "As", "As", "As", "Ga", "Ga", "Ga", "Ga", "As", "As", "As", "As", "In", "In", "In", "In", "As", "As", "As", "As", "Ga", "Ga", "Ga", "Ga", "As", "As", "As", "As", "In", "In", "In", "In", "Au", "Au", "Au", "Au", "Au", "Au", "Zn", "Zn", "Zn", "Zn", "Au", "Au", "Au", "Au", "Au", "Au", "Au", "Zn", "Zn", "Zn", "Zn", "Au", "Au", "Au", "Au", "Au", "Au", "Au", "Au", "Au", "Au", "Au", "Au", "Au", "Au", "Au", "Au", "Zn", "Zn", "Zn", "Zn", "Au", "Au", "Au", "Au", "Au", "Au", "Au", "Au", "Zn", "Zn", "Zn", "Zn", "Au", "Au", "Au", "Au", "Au", "Au", "Au", "Au", "Au", "Au", "Au", "Au"], "cartesian_positions_angstrom": [[2.077, 2.079, -18.954], [2.074, 6.245, -18.952], [6.227, 2.064, -18.955], [6.232, 6.237, -18.952], [8.301, 0.016, -18.635], [4.15, 0.014, -18.621], [4.149, 4.153, -18.662], [-0.005, 4.17, -18.648], [-0.004, 2.109, -16.975], [4.151, 6.209, -16.984], [4.152, 2.114, -16.968], [-0.003, 6.232, -16.974], [2.077, 0.009, -16.756], [6.232, 4.162, -16.736], [2.068, 4.162, -16.735], [6.223, 0.009, -16.752], [2.069, 2.049, -14.891], [6.224, 6.272, -14.894], [2.075, 6.272, -14.893], [6.232, 2.054, -14.888], [-0.005, 6.233, -13.247], [4.15, 2.081, -13.245], [4.15, 6.234, -13.243], [-0.003, 2.081, -13.238], [-0.002, 4.16, -11.869], [4.152, 0.002, -11.868], [-0.002, 8.308, -11.868], [4.152, 4.158, -11.87], [2.076, 4.157, -10.497], [2.075, 0.003, -10.497], [6.229, 0.003, -10.497], [6.229, 4.157, -10.498], [2.077, 6.234, -8.894], [2.076, 2.08, -8.894], [6.23, 6.233, -8.894], [6.231, 2.08, -8.894], [-0.001, 6.231, -7.292], [8.308, 2.078, -7.292], [4.154, 6.231, -7.291], [4.153, 2.078, -7.292], [0.0, 0.0, -5.92], [8.308, 4.154, -5.92], [4.154, 0.0, -5.92], [4.154, 4.154, -5.92], [6.231, 8.308, -4.557], [6.231, 4.154, -4.557], [2.077, 0.0, -4.557], [2.077, 4.154, -4.557], [6.231, 6.231, -2.96], [6.231, 2.077, -2.96], [2.077, 6.231, -2.96], [2.077, 2.077, -2.96], [0.0, 6.231, -1.363], [8.308, 2.077, -1.363], [4.154, 6.231, -1.363], [4.154, 2.077, -1.363], [0.0, 0.0, 0.0], [8.308, 4.154, 0.0], [4.154, 0.0, 0.0], [4.154, 4.154, 0.0], [6.231, 8.308, 1.363], [6.231, 4.154, 1.363], [2.077, 0.0, 1.363], [2.077, 4.154, 1.363], [6.231, 6.231, 2.96], [6.231, 2.077, 2.96], [2.077, 6.231, 2.96], [2.077, 2.077, 2.96], [0.0, 6.231, 4.557], [8.308, 2.077, 4.557], [4.154, 6.231, 4.557], [4.154, 2.077, 4.557], [0.0, 0.0, 5.92], [8.308, 4.154, 5.92], [4.154, 0.0, 5.92], [4.154, 4.154, 5.92], [6.231, 8.314, 7.288], [6.231, 4.159, 7.285], [2.077, 0.005, 7.288], [2.077, 4.155, 7.284], [6.232, 6.237, 8.888], [2.077, 6.233, 8.885], [6.23, 2.086, 8.89], [2.077, 2.084, 8.891], [4.153, 6.238, 10.483], [8.31, 6.237, 10.484], [8.307, 2.097, 10.487], [4.154, 2.098, 10.488], [0.008, 8.321, 11.839], [4.142, 8.321, 11.84], [0.01, 4.17, 11.873], [4.148, 4.172, 11.874], [2.074, 8.347, 13.223], [6.229, 8.297, 13.201], [6.234, 4.195, 13.237], [2.078, 4.204, 13.246], [6.24, 2.071, 14.817], [2.074, 6.303, 14.914], [2.092, 2.112, 14.885], [6.226, 6.257, 14.918], [4.232, 7.941, 16.218], [8.207, 7.956, 16.213], [0.008, 5.288, 16.505], [4.139, 5.273, 16.498], [8.266, 2.369, 16.693], [4.214, 2.358, 16.698], [2.07, 3.911, 17.434], [6.231, 3.953, 17.55], [2.067, 8.543, 17.55], [6.227, 0.761, 17.728], [6.232, 6.264, 19.03], [2.068, 6.218, 18.982], [2.03, 2.077, 19.394], [4.173, 8.336, 19.139], [8.275, 8.316, 19.146], [8.29, 4.132, 19.159], [4.151, 4.108, 19.139], [4.154, 6.211, 20.795], [7.98, 2.068, 20.772], [8.32, 6.22, 20.829], [4.322, 2.073, 20.808], [6.22, 8.348, 21.114], [2.09, 4.239, 21.193], [6.215, 4.07, 21.083], [2.095, 8.173, 21.179], [6.833, 6.195, 23.006], [2.683, 2.045, 22.968], [4.206, 4.736, 23.008], [8.327, 0.581, 22.978], [5.65, 2.056, 23.067], [1.461, 6.198, 23.084], [8.314, 3.528, 22.996], [4.204, 7.675, 23.012], [6.24, 4.131, 24.899], [2.085, 8.287, 24.868], [2.097, 4.103, 24.87], [6.256, 8.275, 24.894], [4.13, 2.043, 25.187], [8.273, 6.213, 25.222], [4.128, 6.203, 25.195], [8.293, 2.039, 25.175], [2.064, 2.038, 26.95], [6.21, 6.197, 26.962], [6.219, 2.05, 26.969], [2.063, 6.203, 26.953], [4.14, 8.285, 26.966], [-0.005, 4.114, 26.959], [4.143, 4.119, 26.971], [8.305, 8.286, 26.984], [2.063, 4.125, 28.696], [6.212, 8.27, 28.695], [6.226, 4.131, 28.727], [2.073, 8.27, 28.732], [4.147, 6.202, 29.034], [8.313, 2.048, 29.045], [4.142, 2.05, 29.044], [8.308, 6.186, 29.036], [4.756, 4.124, 30.92], [0.588, 8.266, 30.919], [2.074, 2.663, 30.898], [6.232, 6.802, 30.886], [3.554, 8.277, 30.92], [7.693, 4.113, 30.92], [6.227, 1.434, 30.889], [2.078, 5.59, 30.896]]}}, {"contact_face": "(310)", "contact_strains_percent": [4.0, -1.1], "area_angstrom2": 69.0, "formula": "As40Au37Ga20In24Zn13", "electron_barrier_eV": 0.18, "hole_barrier_eV": 0.34, "interface_energy_J_per_m2": 0.66, "k_mesh": [4, 2, 1], "largest_force_eV_per_angstrom": 0.059, "relaxation_settled": true, "thickest_mixed_layer_angstrom": 0.0, "contact_atoms": 50, "contact_atoms_over_3.6_angstrom_from_the_semiconductors": 32, "structure_from_the_learned_potential": {"lattice_angstrom": [[4.154, 4.154, 0.0], [-8.308, 8.308, 0.0], [2.892, -2.927, 44.047]], "species": ["Au", "Zn", "Au", "Au", "Zn", "Au", "Au", "Zn", "Zn", "Au", "Au", "Zn", "Au", "Au", "Au", "Au", "In", "In", "In", "In", "As", "As", "As", "As", "Ga", "Ga", "Ga", "Ga", "As", "As", "As", "As", "In", "In", "In", "In", "As", "As", "As", "As", "Ga", "Ga", "Ga", "Ga", "As", "As", "As", "As", "In", "In", "In", "In", "As", "As", "As", "As", "Ga", "Ga", "Ga", "Ga", "As", "As", "As", "As", "In", "In", "In", "In", "As", "As", "As", "As", "Ga", "Ga", "Ga", "Ga", "As", "As", "As", "As", "In", "In", "In", "In", "As", "As", "As", "As", "Ga", "Ga", "Ga", "Ga", "As", "As", "As", "As", "In", "In", "In", "In", "Au", "Au", "Au", "Au", "Zn", "Au", "Au", "Zn", "Au", "Au", "Au", "Zn", "Au", "Au", "Zn", "Au", "Au", "Au", "Au", "Zn", "Au", "Au", "Zn", "Au", "Au", "Au", "Au", "Zn", "Au", "Au", "Zn", "Au", "Au", "Au"], "cartesian_positions_angstrom": [[-2.854, 10.971, -19.74], [-5.001, 8.931, -19.238], [2.719, 3.256, -19.046], [0.69, 1.231, -19.001], [0.022, 3.797, -18.731], [-3.377, 4.617, -18.604], [1.95, 6.156, -18.483], [-0.716, 6.333, -17.968], [-5.409, 6.033, -17.797], [-3.161, 7.362, -17.314], [-3.854, 10.09, -17.116], [3.785, 4.368, -16.813], [-6.109, 8.355, -16.701], [-1.559, 4.119, -16.564], [1.283, 4.3, -16.441], [-0.505, 8.243, -16.138], [2.066, 2.152, -14.945], [-2.095, 10.369, -14.885], [-2.083, 6.23, -14.91], [-2.087, 2.172, -14.762], [-4.154, 6.25, -13.269], [-4.184, 10.392, -13.26], [0.038, 2.062, -13.221], [-0.041, 6.24, -13.202], [-4.165, 8.33, -11.872], [-4.16, 4.173, -11.855], [-8.291, 8.299, -11.854], [0.009, 4.141, -11.844], [-2.086, 8.324, -10.499], [-2.081, 4.158, -10.494], [-6.222, 8.305, -10.485], [2.09, 4.156, -10.49], [-2.078, 6.241, -8.894], [-2.082, 2.08, -8.886], [-6.232, 10.388, -8.885], [-2.078, 10.388, -8.877], [-0.006, 6.233, -7.287], [-4.151, 6.232, -7.286], [-4.155, 10.386, -7.282], [-0.002, 2.078, -7.287], [0.0, 8.308, -5.92], [-4.154, 8.308, -5.92], [0.0, 0.0, -5.92], [0.0, 4.154, -5.92], [-2.077, 8.308, -4.557], [-6.231, 8.308, -4.557], [2.077, 4.154, -4.557], [-2.077, 4.154, -4.557], [-2.077, 6.231, -2.96], [-6.231, 6.231, -2.96], [2.077, 2.077, -2.96], [2.077, 6.231, -2.96], [0.0, 6.231, -1.363], [-4.154, 6.231, -1.363], [-4.154, 10.385, -1.363], [0.0, 2.077, -1.363], [0.0, 8.308, 0.0], [-4.154, 8.308, 0.0], [0.0, 0.0, 0.0], [0.0, 4.154, 0.0], [-2.077, 8.308, 1.363], [-6.231, 8.308, 1.363], [2.077, 4.154, 1.363], [-2.077, 4.154, 1.363], [-2.077, 6.231, 2.96], [-6.231, 6.231, 2.96], [2.077, 2.077, 2.96], [2.077, 6.231, 2.96], [0.0, 6.231, 4.557], [-4.154, 6.231, 4.557], [-4.154, 10.385, 4.557], [0.0, 2.077, 4.557], [0.0, 8.308, 5.92], [-4.154, 8.308, 5.92], [0.0, 0.0, 5.92], [0.0, 4.154, 5.92], [-2.076, 8.316, 7.286], [-6.232, 8.298, 7.288], [2.077, 4.147, 7.287], [-2.076, 4.143, 7.284], [-2.085, 6.23, 8.864], [2.07, 2.067, 8.884], [2.076, 6.221, 8.889], [-6.224, 6.231, 8.905], [-0.018, 6.228, 10.473], [-4.164, 10.371, 10.494], [-0.001, 2.073, 10.497], [-4.132, 6.226, 10.503], [-0.027, 4.164, 11.846], [4.13, 4.14, 11.85], [-4.13, 4.136, 11.849], [-4.139, 8.304, 11.87], [-6.235, 8.182, 13.213], [2.035, 4.192, 13.219], [-2.084, 4.086, 13.256], [-2.032, 8.326, 13.26], [-6.233, 10.331, 14.68], [-2.127, 6.203, 14.828], [2.089, 6.196, 14.986], [-6.133, 6.174, 15.032], [-4.119, 7.956, 15.934], [0.124, 1.186, 16.417], [-4.304, 10.818, 16.454], [-0.062, 6.24, 16.733], [0.232, 3.682, 16.814], [-2.373, 4.281, 17.021], [-0.94, 9.019, 17.456], [-2.531, 6.863, 17.683], [-6.179, 7.517, 17.852], [-6.3, 10.297, 18.471], [-3.681, 9.057, 18.579], [3.85, 4.08, 18.73], [1.268, 4.772, 18.984], [-0.881, 2.643, 19.056], [0.643, 7.37, 19.23], [-1.46, 5.414, 19.621], [-4.181, 6.473, 19.767], [-1.623, 8.193, 20.33], [-2.783, 10.888, 20.512], [-5.124, 8.873, 20.733], [2.679, 3.242, 21.027], [0.578, 1.216, 21.032], [0.062, 3.857, 21.381], [1.956, 6.023, 21.632], [-3.275, 4.492, 21.651], [-0.864, 6.206, 22.312], [-3.476, 7.303, 22.433], [-1.486, 9.579, 22.635], [-4.126, 10.074, 23.003], [-6.269, 8.051, 23.042], [3.521, 4.41, 23.284], [1.431, 2.579, 23.619], [-1.303, 3.756, 23.692], [1.094, 5.317, 24.302]]}, "structure_relaxed_in_r2scan": {"lattice_angstrom": [[4.154, 4.154, 0.0], [-8.308, 8.308, 0.0], [2.898, -2.901, 44.048]], "species": ["Au", "Zn", "Au", "Au", "Zn", "Au", "Au", "Zn", "Zn", "Au", "Au", "Zn", "Au", "Au", "Au", "Au", "In", "In", "In", "In", "As", "As", "As", "As", "Ga", "Ga", "Ga", "Ga", "As", "As", "As", "As", "In", "In", "In", "In", "As", "As", "As", "As", "Ga", "Ga", "Ga", "Ga", "As", "As", "As", "As", "In", "In", "In", "In", "As", "As", "As", "As", "Ga", "Ga", "Ga", "Ga", "As", "As", "As", "As", "In", "In", "In", "In", "As", "As", "As", "As", "Ga", "Ga", "Ga", "Ga", "As", "As", "As", "As", "In", "In", "In", "In", "As", "As", "As", "As", "Ga", "Ga", "Ga", "Ga", "As", "As", "As", "As", "In", "In", "In", "In", "Au", "Au", "Au", "Au", "Zn", "Au", "Au", "Zn", "Au", "Au", "Au", "Zn", "Au", "Au", "Zn", "Au", "Au", "Au", "Au", "Zn", "Au", "Au", "Zn", "Au", "Au", "Au", "Au", "Zn", "Au", "Au", "Zn", "Au", "Au", "Au"], "cartesian_positions_angstrom": [[-2.826, 10.983, -19.74], [-4.988, 8.925, -19.248], [2.753, 3.269, -19.093], [0.695, 1.24, -19.011], [0.064, 3.839, -18.756], [-3.415, 4.554, -18.55], [1.99, 6.144, -18.456], [-0.766, 6.354, -17.99], [-5.465, 5.969, -17.768], [-3.224, 7.382, -17.351], [-3.936, 10.137, -17.063], [3.776, 4.415, -16.82], [-6.124, 8.296, -16.734], [-1.49, 4.123, -16.595], [1.291, 4.298, -16.409], [-0.596, 8.234, -16.095], [2.081, 2.097, -14.962], [-2.09, 10.317, -14.858], [-2.097, 6.2, -14.918], [-2.092, 2.213, -14.768], [-4.143, 6.274, -13.237], [-4.178, 10.388, -13.231], [0.046, 2.066, -13.218], [-0.042, 6.245, -13.187], [-4.154, 8.341, -11.844], [-4.152, 4.184, -11.852], [-8.29, 8.303, -11.849], [0.023, 4.143, -11.846], [-2.073, 8.329, -10.485], [-2.071, 4.162, -10.494], [-6.223, 8.305, -10.475], [2.095, 4.157, -10.482], [-2.07, 6.24, -8.895], [-2.078, 2.086, -8.888], [-6.229, 10.387, -8.883], [-2.074, 10.391, -8.87], [0.001, 6.232, -7.285], [-4.144, 6.232, -7.283], [-4.155, 10.386, -7.279], [-0.001, 2.078, -7.285], [0.0, 8.308, -5.92], [-4.154, 8.308, -5.92], [0.0, 0.0, -5.92], [0.0, 4.154, -5.92], [-2.077, 8.308, -4.557], [-6.231, 8.308, -4.557], [2.077, 4.154, -4.557], [-2.077, 4.154, -4.557], [-2.077, 6.231, -2.96], [-6.231, 6.231, -2.96], [2.077, 2.077, -2.96], [2.077, 6.231, -2.96], [0.0, 6.231, -1.363], [-4.154, 6.231, -1.363], [-4.154, 10.385, -1.363], [0.0, 2.077, -1.363], [0.0, 8.308, 0.0], [-4.154, 8.308, 0.0], [0.0, 0.0, 0.0], [0.0, 4.154, 0.0], [-2.077, 8.308, 1.363], [-6.231, 8.308, 1.363], [2.077, 4.154, 1.363], [-2.077, 4.154, 1.363], [-2.077, 6.231, 2.96], [-6.231, 6.231, 2.96], [2.077, 2.077, 2.96], [2.077, 6.231, 2.96], [0.0, 6.231, 4.557], [-4.154, 6.231, 4.557], [-4.154, 10.385, 4.557], [0.0, 2.077, 4.557], [0.0, 8.308, 5.92], [-4.154, 8.308, 5.92], [0.0, 0.0, 5.92], [0.0, 4.154, 5.92], [-2.076, 8.325, 7.281], [-6.232, 8.303, 7.285], [2.078, 4.147, 7.284], [-2.077, 4.145, 7.278], [-2.077, 6.235, 8.854], [2.077, 2.069, 8.887], [2.082, 6.222, 8.884], [-6.221, 6.238, 8.906], [-0.012, 6.231, 10.457], [-4.158, 10.375, 10.494], [0.001, 2.077, 10.493], [-4.123, 6.245, 10.485], [-0.027, 4.173, 11.838], [4.138, 4.147, 11.851], [-4.116, 4.148, 11.815], [-4.117, 8.312, 11.877], [-6.224, 8.179, 13.201], [2.04, 4.201, 13.207], [-2.092, 4.108, 13.224], [-1.995, 8.345, 13.234], [-6.244, 10.333, 14.684], [-2.177, 6.223, 14.814], [2.054, 6.213, 14.981], [-6.147, 6.17, 15.06], [-4.15, 7.987, 15.895], [0.103, 1.189, 16.406], [-4.322, 10.861, 16.474], [-0.102, 6.226, 16.753], [0.266, 3.675, 16.83], [-2.336, 4.224, 16.99], [-0.909, 8.964, 17.532], [-2.601, 6.802, 17.628], [-6.179, 7.428, 17.894], [-6.314, 10.286, 18.454], [-3.699, 9.053, 18.538], [3.889, 4.115, 18.753], [1.279, 4.762, 18.994], [-0.878, 2.669, 19.102], [0.648, 7.357, 19.245], [-1.445, 5.43, 19.641], [-4.151, 6.481, 19.776], [-1.66, 8.18, 20.349], [-2.775, 10.85, 20.54], [-5.13, 8.85, 20.701], [2.696, 3.225, 21.012], [0.576, 1.203, 21.068], [0.07, 3.866, 21.386], [1.952, 5.995, 21.627], [-3.268, 4.482, 21.629], [-0.885, 6.216, 22.356], [-3.503, 7.31, 22.446], [-1.479, 9.584, 22.634], [-4.147, 10.094, 22.997], [-6.271, 8.073, 23.048], [3.486, 4.394, 23.316], [1.382, 2.591, 23.636], [-1.31, 3.715, 23.688], [1.074, 5.358, 24.3]]}}, {"contact_face": "(001)", "contact_strains_percent": [6.1, 3.6], "area_angstrom2": 51.8, "formula": "As30Au26Ga15In18Zn8", "electron_barrier_eV": 0.23, "hole_barrier_eV": 0.28, "interface_energy_J_per_m2": 0.6, "k_mesh": [6, 4, 1], "largest_force_eV_per_angstrom": 0.087, "relaxation_settled": true, "thickest_mixed_layer_angstrom": 0.0, "contact_atoms": 34, "contact_atoms_over_3.6_angstrom_from_the_semiconductors": 24, "structure_from_the_learned_potential": {"lattice_angstrom": [[4.154, 4.154, 0.0], [-8.308, 4.154, 0.0], [-0.125, 0.043, 43.414]], "species": ["Au", "Au", "Au", "Au", "Zn", "Au", "Au", "Zn", "Au", "Au", "Au", "In", "In", "In", "As", "As", "As", "Ga", "Ga", "Ga", "As", "As", "As", "In", "In", "In", "As", "As", "As", "Ga", "Ga", "Ga", "As", "As", "As", "In", "In", "In", "As", "As", "As", "Ga", "Ga", "Ga", "As", "As", "As", "In", "In", "In", "As", "As", "As", "Ga", "Ga", "Ga", "As", "As", "As", "In", "In", "In", "As", "As", "As", "Ga", "Ga", "Ga", "As", "As", "As", "In", "In", "In", "Au", "Au", "Au", "Zn", "Au", "Au", "Zn", "Au", "Au", "Au", "Au", "Au", "Au", "Zn", "Zn", "Au", "Au", "Au", "Au", "Au", "Au", "Zn", "Zn"], "cartesian_positions_angstrom": [[2.618, 4.524, -19.46], [-4.179, 3.735, -18.954], [-2.613, 6.344, -18.827], [0.36, 2.571, -18.48], [-2.149, 2.381, -17.878], [-5.261, 6.19, -17.827], [-0.319, 5.212, -17.744], [-7.934, 4.277, -17.557], [-2.79, 4.456, -16.531], [2.034, 4.254, -16.53], [-5.658, 3.811, -16.495], [-6.168, 6.124, -14.988], [-2.148, 2.27, -14.906], [-2.074, 6.193, -14.612], [0.014, 2.101, -13.374], [-4.234, 6.228, -13.183], [-4.095, 2.083, -13.15], [-0.029, 0.052, -11.906], [0.053, 4.114, -11.876], [-4.165, 4.166, -11.797], [-2.043, 4.148, -10.503], [-6.269, 4.168, -10.496], [2.094, 4.16, -10.484], [-2.079, 6.232, -8.906], [-6.226, 6.234, -8.886], [-2.084, 2.086, -8.886], [-0.008, 6.234, -7.291], [-4.147, 6.229, -7.289], [-0.0, 2.079, -7.289], [-4.154, 4.154, -5.92], [0.0, 0.0, -5.92], [0.0, 4.154, -5.92], [-6.231, 4.154, -4.557], [2.077, 4.154, -4.557], [-2.077, 4.154, -4.557], [-2.077, 6.231, -2.96], [2.077, 2.077, -2.96], [-2.077, 2.077, -2.96], [0.0, 6.231, -1.363], [-4.154, 6.231, -1.363], [0.0, 2.077, -1.363], [-4.154, 4.154, 0.0], [0.0, 0.0, 0.0], [0.0, 4.154, 0.0], [-6.231, 4.154, 1.363], [2.077, 4.154, 1.363], [-2.077, 4.154, 1.363], [-2.077, 6.231, 2.96], [2.077, 2.077, 2.96], [-2.077, 2.077, 2.96], [0.0, 6.231, 4.557], [-4.154, 6.231, 4.557], [0.0, 2.077, 4.557], [-4.154, 4.154, 5.92], [0.0, 0.0, 5.92], [0.0, 4.154, 5.92], [-6.229, 4.141, 7.291], [2.078, 4.149, 7.289], [-2.081, 4.156, 7.29], [-6.231, 6.22, 8.885], [-2.083, 2.079, 8.883], [-2.085, 6.225, 8.905], [-0.003, 2.081, 10.482], [0.006, 6.183, 10.493], [-4.17, 6.253, 10.501], [-4.156, 4.132, 11.793], [-0.052, 0.04, 11.874], [0.04, 4.113, 11.9], [-6.238, 4.196, 13.151], [-2.093, 4.062, 13.176], [2.089, 4.148, 13.369], [-2.138, 6.216, 14.611], [-6.053, 6.142, 14.906], [-2.198, 2.125, 14.971], [-4.506, 2.637, 16.482], [0.072, 2.027, 16.523], [-3.865, 5.532, 16.546], [0.07, 4.519, 17.564], [-7.322, 3.844, 17.815], [-2.147, 3.024, 17.838], [-5.961, 6.151, 17.868], [2.498, 4.499, 18.504], [-2.008, 5.678, 18.819], [-4.624, 4.108, 18.937], [0.327, 2.586, 19.46], [-4.979, 6.624, 20.375], [0.398, 5.497, 20.338], [-2.128, 3.518, 20.433], [-6.958, 4.22, 20.426], [-1.038, 1.065, 21.327], [-4.525, 3.879, 21.701], [-2.421, 5.98, 21.704], [0.964, 3.207, 22.093], [-1.781, 3.426, 23.042], [-7.063, 4.66, 23.107], [-4.887, 6.272, 22.983], [-0.05, 5.589, 23.032]]}, "structure_relaxed_in_r2scan": {"lattice_angstrom": [[4.154, 4.154, 0.0], [-8.308, 4.154, 0.0], [-0.132, 0.097, 43.501]], "species": ["Au", "Au", "Au", "Au", "Zn", "Au", "Au", "Zn", "Au", "Au", "Au", "In", "In", "In", "As", "As", "As", "Ga", "Ga", "Ga", "As", "As", "As", "In", "In", "In", "As", "As", "As", "Ga", "Ga", "Ga", "As", "As", "As", "In", "In", "In", "As", "As", "As", "Ga", "Ga", "Ga", "As", "As", "As", "In", "In", "In", "As", "As", "As", "Ga", "Ga", "Ga", "As", "As", "As", "In", "In", "In", "As", "As", "As", "Ga", "Ga", "Ga", "As", "As", "As", "In", "In", "In", "Au", "Au", "Au", "Zn", "Au", "Au", "Zn", "Au", "Au", "Au", "Au", "Au", "Au", "Zn", "Zn", "Au", "Au", "Au", "Au", "Au", "Au", "Zn", "Zn"], "cartesian_positions_angstrom": [[2.6, 4.507, -19.468], [-4.255, 3.697, -18.924], [-2.626, 6.244, -18.872], [0.323, 2.475, -18.655], [-2.174, 2.39, -17.862], [-5.304, 6.22, -17.903], [-0.296, 5.096, -17.868], [-7.859, 4.212, -17.616], [-2.779, 4.478, -16.524], [2.131, 4.289, -16.507], [-5.636, 3.91, -16.411], [-6.157, 6.176, -14.936], [-2.165, 2.296, -14.879], [-2.092, 6.238, -14.598], [0.008, 2.119, -13.333], [-4.232, 6.236, -13.126], [-4.108, 2.082, -13.117], [-0.028, 0.066, -11.882], [0.049, 4.118, -11.851], [-4.164, 4.162, -11.778], [-2.046, 4.153, -10.484], [-6.268, 4.174, -10.479], [2.092, 4.169, -10.461], [-2.08, 6.237, -8.894], [-6.223, 6.239, -8.873], [-2.083, 2.091, -8.87], [-0.008, 6.237, -7.282], [-4.147, 6.228, -7.28], [0.0, 2.081, -7.281], [-4.154, 4.154, -5.92], [0.0, 0.0, -5.92], [0.0, 4.154, -5.92], [-6.231, 4.154, -4.557], [2.077, 4.154, -4.557], [-2.077, 4.154, -4.557], [-2.077, 6.231, -2.96], [2.077, 2.077, -2.96], [-2.077, 2.077, -2.96], [0.0, 6.231, -1.363], [-4.154, 6.231, -1.363], [0.0, 2.077, -1.363], [-4.154, 4.154, 0.0], [0.0, 0.0, 0.0], [0.0, 4.154, 0.0], [-6.231, 4.154, 1.363], [2.077, 4.154, 1.363], [-2.077, 4.154, 1.363], [-2.077, 6.231, 2.96], [2.077, 2.077, 2.96], [-2.077, 2.077, 2.96], [0.0, 6.231, 4.557], [-4.154, 6.231, 4.557], [0.0, 2.077, 4.557], [-4.154, 4.154, 5.92], [0.0, 0.0, 5.92], [0.0, 4.154, 5.92], [-6.228, 4.145, 7.282], [2.079, 4.152, 7.28], [-2.082, 4.159, 7.279], [-6.227, 6.224, 8.874], [-2.077, 2.082, 8.873], [-2.08, 6.226, 8.892], [0.002, 2.087, 10.466], [0.008, 6.185, 10.475], [-4.164, 6.258, 10.482], [-4.155, 4.135, 11.771], [-0.048, 0.044, 11.857], [0.05, 4.12, 11.89], [-6.232, 4.204, 13.11], [-2.092, 4.068, 13.133], [2.101, 4.154, 13.334], [-2.122, 6.22, 14.59], [-6.007, 6.141, 14.89], [-2.184, 2.138, 14.956], [-4.465, 2.67, 16.429], [0.104, 2.069, 16.497], [-3.85, 5.548, 16.541], [0.058, 4.554, 17.532], [-7.351, 3.861, 17.827], [-2.117, 2.979, 17.856], [-5.962, 6.121, 17.854], [2.452, 4.451, 18.611], [-2.067, 5.682, 18.839], [-4.605, 4.044, 18.923], [0.312, 2.587, 19.469], [-4.953, 6.567, 20.377], [0.364, 5.5, 20.339], [-2.129, 3.537, 20.431], [-6.923, 4.218, 20.415], [-0.994, 1.012, 21.355], [-4.564, 3.884, 21.717], [-2.432, 5.952, 21.799], [0.937, 3.264, 22.111], [-1.922, 3.317, 23.036], [-7.012, 4.655, 23.133], [-4.895, 6.307, 22.999], [-0.019, 5.667, 23.035]]}}], "notes_on_the_results": {"notes": ["the chemical potentials given are in the middle of the range that the two crystals allow; the search could add or remove atoms at those, as if from a reservoir, and the interface energy includes what that gained; had the two crystals been their only source, with pure elements left over, the same cells would give about 1.1 J/m², or less if those elements reacted in turn", "at electron barriers under 0.17 eV the Fermi level is inside r²SCAN's own conduction band, whose electrons may hold the barrier up", "the calculated gap is 0.2 to 0.4 eV narrower than the measured one"]}, "run_times": ["structure search with the learned potential PET-MAD, 3 runs (97 to 165 atoms): 688 to 860 s each on 16 vCPUs (AMD EPYC).", "r²SCAN relaxation in our DFT code, 3 runs (97 to 165 atoms): 82 to 686 s each on 16 vCPUs (AMD EPYC, Intel Xeon).", "r²SCAN single point in our DFT code (165 atoms): 1,400 s on 60 vCPUs (AMD EPYC).", "r²SCAN single point in our DFT code, 2 runs (97 to 134 atoms): 151 to 219 s each on 16 vCPUs (AMD EPYC)."]}